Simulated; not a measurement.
{"formula": "Ca2InGaN2", "space_group": "P4mm", "property": "surface energy and work function", "of": {"face": "(1 0 0)", "termination": "half a plane of CaInN, with CaGaN at 1.80 Å beneath it as cut"}, "method": {"name": "r²SCAN on a slab", "program": "dft", "known_error": "In our r²SCAN tests, work functions were 0.2 eV too low on average and up to 0.7 (37 faces of 16 crystals), and five elements' mean surface energies within 21% of measurement; compounds' are untested."}, "notes": ["The surface stress is rough: in our test on one face of a metal, it went from 0.8 to 1.9 N/m with the mesh and the thickness.", "The cut leaves half of one plane on each side, and a face that ends in a whole plane can have very different values.", "The cut breaks 14.1 Ca–N (2.56 Å), 7.1 Ca–Ga (3.26 Å), 7.1 Ca–In (3.39 Å) and 7.1 In–Ga (2.90 Å) bonds per nm², for the two new faces together.", "The slab is bare and stoichiometric. A learned potential (PET-OMat) chose its cut and starting positions, from which r²SCAN relaxed it. A reconstruction may have been missed, and no other thickness was tried."], "structure": {"cell": {"a": 3.61, "c": 7.839}, "sites": [["Ca", "1a", 0, 0, 0], ["Ca", "1b", 0.5, 0.5, 0.2813], ["In", "1a", 0, 0, 0.5663], ["Ga", "1b", 0.5, 0.5, 0.7409], ["N", "1a", 0, 0, 0.3013], ["N", "1b", 0.5, 0.5, 0.9751]], "relaxed_in": "r²SCAN", "starting_structure": "a calculated one from the Open Quantum Materials Database", "slab": {"atoms": 48, "thickness_A": 14.4, "surface_cell": {"a": 7.22, "b": 7.84, "gamma": 90.0}}}, "values": {"surface_energy_J_per_m2": 0.9, "work_function_eV": 3.33, "tensile_surface_stress_averaged_over_directions_N_per_m": 0.4, "outer_atoms_move_out_from_slab_middle_A": {"Ca": -0.18, "In": 0.07, "N": -0.32}}, "ground_state": {"method": "r²SCAN", "program": "dft", "energy_above_hull_meV_per_atom": 70, "magnetic_order": "none"}, "notes_on_the_results": {"notes": ["Another cut of this face gives 0.9 J/m²."]}, "run_times": {"this_property": ["The learned potential PET-OMat, first guess at the structure, which DFT may not use (6 atoms): 11 s on 4 vCPUs (AMD EPYC).", "The learned potential PET-OMat, screening and relaxations of candidate slabs, 3 runs (at most 112 atoms): from 40 s (1 face) to 3.7 min (14 faces) on 16 vCPUs (AMD EPYC), summing to 5.7 min.", "r²SCAN relaxation in a fixed cell, 5 runs (cell with vacuum): from 9 s (12 atoms, 100 k-points, 5 steps) to 72 s (48 atoms, 25 k-points, 4 steps) on 16 vCPUs, summing to 3.4 min.", "r²SCAN single point, 4 runs: from 29 s (12 atoms, 1,008 k-points) to 2.8 min (48 atoms, 56 k-points, cell with vacuum) on 16 vCPUs, summing to 4.7 min.", "r²SCAN single point, 4 runs: from 40 s (6 atoms, 2,025 k-points) to 1.9 min (6 atoms, 2,002 k-points) on 4 vCPUs (Intel Xeon), summing to 4.1 min.", "Together these used 4.0 vCPU-hours.", "These runs were for 5 cuts of its faces together."]}}